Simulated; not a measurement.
{"formula": "Na2SO4", "space_group": "Fddd", "property": "phonon spectrum", "method": {"name": "harmonic phonons by finite displacements in r²SCAN", "program": "The DFT code for the forces and phonopy 4.13 for the interpolation, with our own scripts for the force constants and sums", "known_error": "In our tests of r²SCAN on insulators without moments, the highest optical frequency at Γ, without any longitudinal shift, was typically 1.3% from the measured one (91 crystals) and the entropy at 298 K 1.2% (62), with nine in ten within about 6 and 4%, but one soft polar mode was 30% too low."}, "notes": ["The force constants are from frozen waves at 5 distinct wavevectors, on a superlattice that is at least 11 Å across.", "The LO–TO splitting is from Born charges and ε∞ found by perturbation theory with r²SCAN.", "The optical frequencies at Γ are without the shift of the longitudinal modes.", "The sums over the modes are given whether or not the crystal survives to each temperature, and leave out anharmonicity and thermal expansion.", "An instability between the calculated wavevectors could be missed, as could a weak one to a uniform strain.", "The Debye temperature is that of a Debye spectrum with the same mean frequency, and can lie far from the usual one, which rests on the sound waves.", "Wavevectors q are in the reciprocal axes of the conventional cell. After ≡ comes the shortest equivalent one.", "The remaining notes are on the crystal's structure and ground state.", "The gap in r²SCAN is typically 20 to 30% too narrow, by our tests."], "caution": "Some of these results are doubtful; see the notes after them.", "values": {"has_imaginary_modes": false, "highest_frequency_cm-1": 1202, "optical_frequencies_at_gamma_cm-1": [86, 87, 100, 101, 138, 141, 143, 146, 170, 173, 179, 181, 187, 187, 191, 207, 216, 234, 253, 262, 262, 440, 451, 463, 488, 598, 605, 610, 620, 627, 640, 982, 986, 1095, 1096, 1116, 1125, 1130, 1150], "highest_longitudinal_frequency_at_gamma_cm-1": 1201, "frequencies_at_zone_boundary_cm-1": {"q = (0, 0, 1)": [57, 57, 71, 71, 109, 109, 135, 135, 166, 166, 178, 178, 180, 180, 186, 186, 190, 190, 213, 213, 222, 222, 249, 249, 447, 447, 477, 477, 605, 605, 617, 617, 637, 637, 984, 984, 1110, 1110, 1123, 1123, 1166, 1166], "q = (0, 1, 0)": [78, 78, 92, 92, 109, 109, 124, 124, 144, 144, 164, 164, 170, 170, 177, 177, 209, 209, 222, 222, 248, 248, 259, 259, 445, 445, 473, 473, 601, 601, 615, 615, 643, 643, 984, 984, 1104, 1104, 1127, 1127, 1172, 1172], "q = (1/2, 1/2, 1/2)": [78, 88, 91, 104, 113, 117, 125, 132, 140, 143, 155, 160, 172, 173, 189, 194, 201, 203, 211, 212, 238, 248, 251, 256, 442, 444, 468, 479, 601, 611, 611, 617, 638, 642, 984, 984, 1098, 1108, 1122, 1127, 1128, 1199], "q = (1, 0, 0) ≡ (0, 1, 1)": [84, 84, 106, 106, 119, 119, 142, 142, 163, 163, 167, 167, 175, 175, 186, 186, 198, 198, 222, 222, 226, 226, 248, 248, 446, 446, 473, 473, 604, 604, 609, 609, 644, 644, 984, 984, 1093, 1093, 1133, 1133, 1169, 1169]}, "dispersion_cm-1": {"(ζ, 0, 0)": {"ζ = 0": [0, 0, 0, 86, 87, 100, 101, 138, 141, 143, 146, 170, 173, 179, 187, 187, 191, 207, 216, 222, 253, 261, 262, 278, 440, 451, 463, 488, 598, 610, 615, 620, 627, 640, 982, 986, 1095, 1096, 1116, 1130, 1150, 1201], "ζ = 1/2*": [42, 60, 100, 101, 129, 131, 132, 139, 139, 147, 155, 163, 169, 173, 174, 176, 200, 204, 217, 220, 244, 248, 249, 261, 444, 445, 466, 483, 600, 606, 612, 612, 638, 639, 984, 985, 1099, 1112, 1112, 1125, 1146, 1188], "ζ = 1": [84, 84, 106, 106, 119, 119, 142, 142, 163, 163, 167, 167, 175, 175, 186, 186, 198, 198, 222, 222, 226, 226, 248, 248, 446, 446, 473, 473, 604, 604, 609, 609, 644, 644, 984, 984, 1093, 1093, 1133, 1133, 1169, 1169]}, "(0, ζ, 0)": {"ζ = 0": [0, 0, 0, 86, 87, 100, 101, 138, 141, 143, 160, 170, 173, 179, 181, 187, 191, 207, 216, 234, 253, 261, 262, 264, 440, 451, 463, 488, 598, 605, 610, 620, 640, 643, 982, 986, 1095, 1096, 1125, 1130, 1150, 1201], "ζ = 1/2*": [35, 43, 84, 102, 106, 113, 125, 132, 138, 144, 145, 153, 167, 173, 175, 189, 190, 216, 221, 240, 248, 250, 261, 263, 442, 449, 467, 482, 601, 602, 610, 621, 641, 643, 983, 985, 1092, 1111, 1121, 1140, 1143, 1194], "ζ = 1": [78, 78, 92, 92, 109, 109, 124, 124, 144, 144, 164, 164, 170, 170, 177, 177, 209, 209, 222, 222, 248, 248, 259, 259, 445, 445, 473, 473, 601, 601, 615, 615, 643, 643, 984, 984, 1104, 1104, 1127, 1127, 1172, 1172]}, "(0, 0, ζ)": {"ζ = 0": [0, 0, 0, 86, 87, 100, 101, 138, 141, 143, 146, 170, 174, 179, 181, 187, 187, 191, 212, 216, 234, 253, 262, 312, 440, 451, 463, 488, 605, 610, 614, 620, 627, 640, 982, 986, 1096, 1116, 1125, 1130, 1150, 1180], "ζ = 1/2*": [32, 36, 72, 84, 88, 114, 116, 127, 138, 165, 168, 171, 171, 177, 182, 186, 189, 193, 212, 215, 231, 239, 247, 292, 442, 450, 467, 485, 604, 608, 615, 619, 630, 640, 983, 985, 1100, 1118, 1120, 1128, 1154, 1176], "ζ = 1": [57, 57, 71, 71, 109, 109, 135, 135, 166, 166, 178, 178, 180, 180, 186, 186, 190, 190, 213, 213, 222, 222, 249, 249, 447, 447, 477, 477, 605, 605, 617, 617, 637, 637, 984, 984, 1110, 1110, 1123, 1123, 1166, 1166]}}, "density_of_states": {"bin_width_cm-1": 100, "percent_of_modes": [8, 32, 17, 0, 10, 0, 14, 0, 0, 5, 2, 12, 0]}, "mean_frequency_cm-1": 435, "mean_frequency_by_element_cm-1": {"Na": 186, "S": 683, "O": 498}, "debye_temperature_of_the_mean_frequency_K": 835, "widest_gap_cm-1": 338, "branch_groups": [{"branches": 24, "range_cm-1": [0, 312], "kinetic_energy_percent": {"Na": 50, "O": 42}}, {"branches": 2, "range_cm-1": [440, 451], "kinetic_energy_percent": {"O": 99}}, {"branches": 2, "range_cm-1": [463, 488], "kinetic_energy_percent": {"O": 99}}, {"branches": 4, "range_cm-1": [598, 621], "kinetic_energy_percent": {"O": 79, "S": 21}}, {"branches": 2, "range_cm-1": [627, 644], "kinetic_energy_percent": {"O": 79, "S": 20}}, {"branches": 2, "range_cm-1": [982, 986], "kinetic_energy_percent": {"O": 100}}, {"branches": 6, "range_cm-1": [1091, 1202], "kinetic_energy_percent": {"O": 55, "S": 45}}], "zero_point_energy_meV_per_atom": 81.0, "vibrational_free_energy_meV_per_atom": {"50 K": 81, "100 K": 79, "200 K": 68, "298 K": 50, "600 K": -38, "1000 K": -207}, "vibrational_entropy_J_per_K_mol_atoms": {"50 K": 1.6, "100 K": 6.0, "200 K": 14.3, "298 K": 20.7, "600 K": 34.6, "1000 K": 46.3}, "isochoric_heat_capacity_J_per_K_mol_atoms": {"50 K": 3.7, "100 K": 9.2, "200 K": 14.5, "298 K": 17.5, "600 K": 21.9, "1000 K": 23.7}, "isochoric_specific_heat_at_298_K_J_per_g_K": 0.863, "mean_on_site_force_constant_N_per_m": {"Na": 52, "S": 1251, "O": 356}, "rms_displacement_along_one_axis_at_298_K_Å": null, "rms_displacement_along_one_axis_at_0_K_Å": null, "rms_displacement_by_axis_at_298_K_Å": null}, "measured": ["The measured heat capacity is 18.31 J/(K·mol of atoms), at 298 K, from a thermochemical table (quoted by the CRC Handbook of Chemistry and Physics, 2000).", "The measured standard entropy is 21.37 J/(K·mol of atoms), at 298 K, from a thermochemical table (quoted by the CRC Handbook of Chemistry and Physics, 2000).", "A measured heat capacity is at constant pressure, and so tends to lie above one at constant volume. It also includes any share of the spins and of the conduction electrons.", "A measured entropy includes any share of the spins and of the conduction electrons, and what expansion adds, which a value at a fixed volume leaves out.", "Measured: heat capacity 30.5 cal/(mol K) (298 K).", "Measured: heat capacity 128.2 J/(mol K) (orthorhombic, 298 K).", "Measured: highest zone-centre phonon 1154 cm⁻¹ (thenardite, Raman spectroscopy).", "Measured: standard entropy 149.6 J/(mol K), or 21.37 J/(K·mol of atoms) (V).", "Measured: standard entropy 149.4 J/(mol K) (298 K).", "Measured: standard entropy 149.6 J/(mol K) (thenardite, 298 K)."], "structure": {"origin_choice": 2, "cell": {"a": 5.855, "b": 9.73, "c": 12.268}, "sites": [["Na", "16f", 0.125, 0.4401, 0.125], ["S", "8a", 0.125, 0.125, 0.125], ["O", "32h", 0.0213, 0.285, 0.4433]], "relaxed_in": "r²SCAN", "starting_structure": "a measured one from the Crystallography Open Database"}, "ground_state": {"method": "r²SCAN", "program": "dft", "energy_above_hull_meV_per_atom": 0, "magnetic_order": "none"}, "notes_on_the_results": {"notes": ["No mode is imaginary at the wavevectors that were calculated. Between them the interpolation dips to 10i cm⁻¹ in a few modes, which is probably its own error. Calculated directly at q = (1/4, 0, 0), where it gave 8i, the lowest mode is 38 cm⁻¹.", "The zone's boundary is listed only where a wave doubles the cell. The softest mode there has 41% of its kinetic energy on O, 38% on Na and 20% on S. Na moves furthest.", "The displacements are unsettled and may be far off, and the sums at 50 to 200 K are less sure than the rest, since they rest on the longest waves, which the interpolation makes too soft.", "The dispersion's lines are in the reciprocal axes of the conventional cell, and run from Γ up to the wave that doubles the primitive cell. A point with * is interpolated, which is least sure for the lowest branches, and can make a real mode imaginary. At ζ = 0 the longitudinal modes have their shift for that direction. Here the interpolation may well make the lowest modes too soft."]}, "run_times": {"this_property": ["r²SCAN single point, 14 runs (14 atoms): from 8 s (72 k-points) to 16 s (4×4×4 k-mesh) on 4 vCPUs (AMD EPYC), summing to 3.1 min.", "r²SCAN single point, 45 runs: from 7 s (28 atoms, 32 k-points) to 50 s (112 atoms, 9 k-points) on 16 vCPUs (AMD EPYC), summing to 10 min.", "r²SCAN DFPT permittivity and Born charges with their ground state (14 atoms, 63 k-points, further k-points of its own for the field's response): 9 s on 16 vCPUs (AMD EPYC).", "phonopy, phonon spectrum and thermal properties from given force constants (14 atoms): 5 s on 4 vCPUs (AMD EPYC).", "phonopy, phonon density of states from given force constants (14 atoms): 3 s on 4 vCPUs (AMD EPYC).", "phonopy, phonon dispersion from given force constants (14 atoms): 1 s on 4 vCPUs (AMD EPYC).", "Together these used 3.0 vCPU-hours."]}}